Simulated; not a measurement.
{"formula": "CaB2C2", "space_group": "P4/mbm", "property": "orbital make-up of the electronic states", "method": {"name": "r²SCAN, with Löwdin's projections of the states", "program": "our DFT code", "known_error": "In our tests on 61 crystals, our DFT code and VASP agreed within 0.05 eV on a centre and 1 point on a share nine times in ten, but another choice of orbitals often changes a share by 10 to 60% of itself, and typically moves a centre by 0.1 eV, or by 0.3 for an early metal's d and 0.7 for a metal's p."}, "notes": ["Our DFT code projects the states on free atoms' orbitals, made orthogonal by Löwdin's method, and our own script averages over energy, so counts and shares are approximate.", "A shell's centre is the mean energy of the middle 80% of its filled states, over all its element's atoms, and its marks are the means around their 10% and 90% points. Its count includes its share of the bonds, so a formally empty shell has one too.", "Energies are from the Fermi level, and states are counted down to −17 eV. A shell may have gaps between its marks, so its centre is a mean and needn't be a level. Weight in a distant band can pull a mark far out, and the centre too.", "Densities of states are of both spins, and are converged to about 5%, except beside narrow peaks and in dips. Those at the Fermi level are averaged over about 0.1 eV, so beside a steep edge they take in its tail.", "The rest of the states lies in shells that aren't named, such as most elements' outer s, or in no orbital, as between the atoms. Most metals' empty p shells aren't projected on, so their neighbours' counts and shares take in part of that weight.", "The empty d shell of Ca is projected on for the shares, and not for the counts.", "The d shell of Ca is wide enough to take in part of the neighbours' states, so its weight at the Fermi level can be too high."], "caution": "The crystal's structure or ground state is in some doubt; see the notes after the results.", "structure": {"cell": {"a": 5.341, "c": 3.738}, "sites": [["Ca", "2a", 0, 0, 0], ["B", "4h", 0.139, 0.639, 0.5], ["C", "4h", 0.3404, 0.8404, 0.5]], "relaxed_in": "r²SCAN", "starting_structure": "a calculated one from the Alexandria database"}, "values": {"filled_shells": {"B 2p": {"electrons_per_atom": 2.3, "centre_eV": null, "lower_mark_eV": null, "upper_mark_eV": -1.5}, "C 2p": {"electrons_per_atom": 3.6, "centre_eV": -3.83, "lower_mark_eV": -8.5, "upper_mark_eV": -1.0}}, "states_at_the_fermi_level_per_eV_per_atom": 0.11, "mean_states_per_eV_per_atom_in_ranges_from_the_fermi_level": {"−1.5 to 0 eV": 0.27, "−0.3 to 0 eV": 0.11, "0 to 0.3 eV": 0.087, "0 to 1.5 eV": 0.066}, "shares_at_the_fermi_level_percent": {"C 2p": 49, "B 2p": 27, "Ca 3d": 22, "the rest": 2}, "states_at_the_fermi_level_per_eV_per_atom_of_its_element": {"Ca 3d": 0.12, "B 2p": 0.072, "C 2p": 0.13}}, "ground_state": {"method": "r²SCAN", "program": "our DFT code", "energy_above_hull_meV_per_atom": 22, "magnetic_order": "none"}, "notes_on_the_results": {"notes": ["Part of B 2p lies far down, among the s bands, which pull its lower mark down to −12.7 eV, and can pull its centre too, which comes out at −5.74 eV, so neither is given as a value.", "Within 1.5 eV of the Fermi level the density of states, per eV and atom and averaged over about 0.1 eV, is highest (0.47) at the lower end of that range. Within 1.5 eV of the Fermi level it is lowest (0.051) at +0.40 eV.", "The remaining notes are on the crystal's structure and ground state.", "The crystal lies 22 meV per atom above another structure of this formula, one from the Materials Project in space group I4/mcm."]}, "run_times": {"this_property": ["Our DFT code, r²SCAN single point with density of states, 2 runs (10 atoms, 490 k-points, 2,592-point k-mesh for the density of states): 7 to 11 s each on 16 vCPUs (AMD EPYC).", "Of these, the runs added for the analysis of the shells (methods run: r²SCAN) used 2.9 vCPU-minutes.", "Of these, the runs added for the analysis of the Fermi level (methods run: r²SCAN) used 1.9 vCPU-minutes.", "A calculation may also rest on runs that weren't added for it."]}}